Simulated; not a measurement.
{"formula": "Ti8VBi2", "space_group": "C2/m", "property": "electric field gradients and quadrupole couplings", "method": {"name": "r²SCAN", "program": "dft", "known_error": "In our tests on 74 crystals, none a known magnet or with a U, 83 quadrupole couplings lay typically 10% from the measured ones, but small ones can be far off, and in four salts with nearly degenerate d orbitals Fe's Mössbauer splittings were mostly 1.6 to 3 times too large."}, "notes": ["The gradients are for atoms at rest. Vzz is the tensor's principal value of largest size. A coupling is the size of eQVzz/h, for the isotope's tabulated quadrupole moment Q (Stone, IAEA, INDC(NDS)-0833, 2021, and for Bi arXiv:2503.19488). A site's number counts its element's sites in the structure's order. The gradients are calculated with harder PAW data than usual, which can change the gradients at elements other than Bi by about a tenth.", "Spin–orbit coupling is left out, which can move the gradients at and beside Bi. In our tests it moved some heavy elements' by next to nothing, and Bi's in Bi₂Se₃ by over half.", "The gradients are those of the magnetic state, whose order, uneven filling of the orbitals or slight distortion can give a site a gradient or an asymmetry that the structure's symmetry forbids. Where it makes a site's atoms differ, the largest is given. An NQR line leaves out the hyperfine field of that order, which would split it.", "The remaining notes are on the crystal's structure and ground state.", "r²SCAN can give a metal moments that are too large, or that the real one lacks, and can choose the wrong order."], "caution": "Some of these results are doubtful; see the notes after them.", "values": {"sites": {"Ti1": {"Vzz_1e21_V_per_m2": 4.01, "asymmetry": 0.22, "isotope": "49Ti", "quadrupole_coupling_size_MHz": 24.0, "highest_NQR_line_MHz": 5.11}, "Ti2": {"Vzz_1e21_V_per_m2": 2.32, "asymmetry": 0.16, "isotope": "49Ti", "quadrupole_coupling_size_MHz": 13.8, "highest_NQR_line_MHz": 2.96}, "Ti3": {"Vzz_1e21_V_per_m2": 2.51, "asymmetry": 0.22, "isotope": "49Ti", "quadrupole_coupling_size_MHz": 15.0, "highest_NQR_line_MHz": 3.2}, "Ti4": {"Vzz_1e21_V_per_m2": -3.88, "asymmetry": 0.37, "isotope": "49Ti", "quadrupole_coupling_size_MHz": 23.2, "highest_NQR_line_MHz": 4.89}, "V": {"Vzz_1e21_V_per_m2": -5.35, "asymmetry": 0.57, "isotope": "51V", "quadrupole_coupling_size_MHz": 6.73, "highest_NQR_line_MHz": 1.39}, "Bi": {"Vzz_1e21_V_per_m2": -11.9, "asymmetry": 0.78, "Vzz_axis": "along b", "isotope": "209Bi", "quadrupole_coupling_size_MHz": 122, "highest_NQR_line_MHz": 19.3}}}, "structure": {"cell": {"a": 14.406, "b": 4.81, "c": 6.292, "beta": 112.11}, "sites": [["Ti", "4i", 0.1021, 0, 0.4075], ["Ti", "4i", 0.1374, 0, 0.8763], ["Ti", "4i", 0.3375, 0, 0.8365], ["Ti", "4i", 0.4957, 0, 0.2514], ["V", "2a", 0, 0, 0], ["Bi", "4i", 0.3061, 0, 0.3244]], "relaxed_in": "r²SCAN", "starting_structure": "a calculated one from the Alexandria database"}, "ground_state": {"method": "r²SCAN", "program": "dft", "energy_above_hull_meV_per_atom": 78, "magnetic_order": "antiferromagnetic"}, "notes_on_the_results": {"notes": ["By Löwdin's projections, Bi's p orbital along the axis of Vzz holds 1.34 electrons, and the two across it 1.30 each on average. These counts move charge from anions to cations, so they compare only between sites with like neighbours, and to about 0.03 electron. In our tests an imbalance of under 0.2 electron followed the gradient poorly.", "At Ti1, Ti2, Ti3, Ti4 and V, a coarser mesh of k-points may change the gradient by up to a quarter, or by 0.04 × 10²¹ V/m² where it is small."]}, "run_times": {"this_property": ["r²SCAN single point with electric field gradients, 2 runs (22 atoms, spin-polarised, 800 eV cutoff): 14 min (240 k-points) and 58 min (525 k-points) on 16 vCPUs (Intel Xeon).", "r²SCAN single point (22 atoms, 240 k-points, spin-polarised): 1.9 min on 16 vCPUs (AMD EPYC).", "Together these used 20 vCPU-hours."]}}